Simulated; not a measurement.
{"formula": "C12H12CuN4O4", "space_group": "C2/c", "property": "relaxed structure and formation energy", "method": {"name": "r²SCAN+rVV10", "program": "dft", "known_error": "On molecular and organic crystals with hydrogen in our tests, none with a Hubbard U, it put 14 formation energies 0.1 eV per atom below their measured enthalpies, and made volumes 5% too small, on average. Its competing phases and elements may have used one too. Put on one zero, their energies agreed within 0.13 meV per atom in nine of ten, but about one magnetic run in fifty ended in another state."}, "notes": ["The hull is built from a list of measured and predicted phases of these elements, in the same method. Most of those were relaxed by a learned potential and then loosely by DFT, which in a few left the potential's cell as it was.", "In our tests the cohesive energies of 22 transition metals missed by 0.4 eV per atom on average, and a compound carries its elements' errors in proportion.", "The formation energy leaves out zero-point energy, which matters with so much hydrogen, and in our tests those of compounds rich in N–H bonds lay 0.06 to 0.19 eV per atom below their measured enthalpies.", "An organic compound can lie far above the hull and still keep, since its bonds change only over high barriers.", "The groups are judged by their atoms' distances, and leave out bonds to metals.", "A label such as C1 counts that element's sites, in the structure's order.", "The formation energy is relative to fcc Cu, graphite, O₂ molecules, N₂ molecules and H₂ molecules.", "Our list of phases has no other structure of this formula, so none was compared.", "r²SCAN binds monovalent Cu in oxides too weakly against divalent Cu and the metal, by about 0.1 eV for each Cu atom in our test against measurement. So it makes Cu₂O unstable against CuO and Cu, though the real one is stable.", "Without a U, the gap in r²SCAN+rVV10 of a compound with moments on an open d shell can be several times too narrow.", "r²SCAN+rVV10 can choose the wrong magnetic order, or give one to a crystal that really has none."], "caution": "Some of these results are doubtful; see the notes after them.", "values": {"formation_energy_eV_per_atom": -0.298, "energy_above_hull_meV_per_atom": 189, "cohesive_energy_eV_per_atom": 5.0, "band_gap_eV": 1.48, "gap_is_direct": false, "least_direct_gap_eV": 1.5, "density_g_per_cm3": 1.83, "volume_Å3_per_atom": 9.35, "magnetic_order": "ferromagnetic", "kind_of_order_is_decided_in_this_method": false, "net_moment_μB_per_formula_unit": 1.0, "covalent_groups_of_non_metals_per_formula_unit": {"C5H6N2": 2, "C2O4": 1}, "dimensions_of_bonding": 1, "is_polar": false, "nearest_neighbours_Å": {"N–H": 1.01, "C–H": 1.08, "C–O": 1.25, "C–N": 1.34, "Cu–O": 1.99}, "neighbours": {"Cu": "4 O (2 at 1.99 and 2 at 2.40 Å) and 2 N at 2.01 Å [CuO₄N₂ octahedron, uneven bonds, angles 76 to 106°]", "C1": "1 H at 1.08 Å, 1 N at 1.35 Å and 1 C at 1.38 Å (N–C–C 123°)", "C2": "2 O at 1.25 and 1.26 Å (125° apart) and 1 C at 1.56 Å", "C3, C5 and C6": "1 H at 1.08 Å and 2 C at 1.37 to 1.41 Å (C–C–C 118 to 119°)", "C4": "2 N at 1.34 and 1.35 Å and 1 C at 1.41 Å", "O1": "1 C at 1.26 Å and 1 Cu at 1.99 Å (C–O–Cu 120°)", "O2": "1 C at 1.25 Å and 1 Cu at 2.40 Å (C–O–Cu 107°)", "N1": "2 C at 1.35 Å (119° apart) and 1 Cu at 2.01 Å", "N2": "2 H at 1.01 Å (119° apart) and 1 C at 1.34 Å", "H1, H2, H4 and H6": "1 C at 1.08 Å", "H3": "1 N at 1.01 Å, facing 1 O at 1.88 Å (N–H···O 159°)", "H5": "1 N at 1.01 Å, facing 1 O at 2.30 Å (N–H···O 151°)"}, "lowest_mixture_of_other_formulas": [{"formula": "NH4CH2O2N", "space_group": "Ibam", "share_of_atoms": 0.667, "formation_energy_eV_per_atom": -0.731, "structure_is_from": "the Materials Project"}, {"formula": "C", "share_of_atoms": 0.303}, {"formula": "Cu", "share_of_atoms": 0.03}], "energy_above_that_mixture_meV_per_atom": 189}, "structure": {"cell": {"a": 13.55, "b": 10.87, "c": 8.394, "beta": 93.74}, "sites": [["Cu", "4e", 0, 0.1727, 0.25], ["C", "8f", 0.0492, 0.3481, 0.0086], ["C", "8f", 0.0473, 0.0245, 0.5479], ["C", "8f", 0.1048, 0.4209, 0.9146], ["C", "8f", 0.1829, 0.311, 0.1901], ["C", "8f", 0.2041, 0.441, 0.9635], ["C", "8f", 0.2432, 0.3871, 0.1012], ["O", "8f", 0.0807, 0.0377, 0.1661], ["O", "8f", 0.0848, 0.1221, 0.502], ["N", "8f", 0.0862, 0.2939, 0.1442], ["N", "8f", 0.2208, 0.2553, 0.3234], ["H", "8f", 0.0282, 0.3303, 0.5225], ["H", "8f", 0.072, 0.4625, 0.8066], ["H", "8f", 0.1821, 0.1907, 0.3798], ["H", "8f", 0.1803, 0.0996, 0.8564], ["H", "8f", 0.2074, 0.2306, 0.6424], ["H", "8f", 0.251, 0.4963, 0.8925]], "relaxed_in": "r²SCAN+rVV10", "before_relaxation": {"source": "a measured one from the Crystallography Open Database", "space_group": "C2/c", "cell": {"a": 13.488, "b": 11.265, "c": 8.701, "beta": 93.75}, "sites": [["Cu", "4e", 0, 0.1589, 0.25], ["C", "8f", 0.0474, 0.3343, 0.0212], ["C", "8f", 0.0486, 0.0242, 0.5434], ["C", "8f", 0.0988, 0.4097, 0.9348], ["C", "8f", 0.181, 0.3067, 0.1954], ["C", "8f", 0.1967, 0.4361, 0.9814], ["C", "8f", 0.2369, 0.3862, 0.1117], ["O", "8f", 0.0807, 0.0306, 0.1619], ["O", "8f", 0.0877, 0.1132, 0.489], ["N", "8f", 0.0859, 0.2818, 0.151], ["N", "8f", 0.2218, 0.2551, 0.323], ["H", "8f", 0.0182, 0.3178, 0.5109], ["H", "8f", 0.0689, 0.4432, 0.8457], ["H", "8f", 0.1873, 0.2072, 0.3748], ["H", "8f", 0.1982, 0.0955, 0.8537], ["H", "8f", 0.2175, 0.23, 0.6469], ["H", "8f", 0.2337, 0.4873, 0.9239]]}}, "measured": ["Measured at an unlisted temperature: a = 13.488 Å, b = 11.265 Å, c = 8.701 Å and β = 93.75° (Ghosh et al., Dalton transactions, 2014; COD 7031622). The relaxed volume is 6.5% smaller. In the measured cell, the relaxed fractional coordinates put every atom but H within 0.24 Å of its measured place, and every H within 0.41 Å. A measured place of H is often rough, above all where it was found with X-rays, which hardly see H and put it too near the atom that it is bonded to."], "notes_on_the_results": {"notes": ["DFT reaches this structure both by itself and after a learned potential has taken the relaxation's first steps. No distortion of lower symmetry was looked for, except any that an order of spins or orbitals brings, so the crystal may be unstable against one.", "Another state ties with parallel spins, which are shown by convention.", "Its volume ends 6% smaller than in the measured structure from which it began. The calculation leaves out thermal and zero-point expansion.", "The strongest bonds, judged by their lengths, form chains, and the shortest contact between those is H–H at 2.25 Å. Between atoms other than H it is N–N at 3.02 Å.", "The magnetic order is undecided, since the lowest states are too close to rank with confidence.", "The band gap is indirect, from the zone-boundary point k = (1, 0, 0) to Γ. Both edges of the gap belong to the minority spin. The least direct gap within one spin lies at Γ. Here k is in the reciprocal axes of the conventional cell."]}, "run_times": {"relaxation_and_ground_state": ["The learned potential PET-MAD, first guess at the structure, which DFT may not use (66 atoms): 22 s on 4 vCPUs (Intel Xeon).", "r²SCAN+rVV10 single point, 14 runs: from 7 s (66 atoms, 12 k-points, light settings) to 25 s (132 atoms, 6 k-points, spin-polarised, light settings) on 16 vCPUs (AMD EPYC), summing to 4.2 min.", "r²SCAN+rVV10 relaxation, 5 runs (spin-polarised): from 39 s (66 atoms, 75 k-points, 2 steps) to 82 s (66 atoms, 18 k-points, 13 steps) on 16 vCPUs (AMD EPYC), summing to 4.9 min.", "r²SCAN+rVV10 single point with band energies, 2 runs (66 atoms, 72 k-points, spin-polarised): 54 s (bands at 19 k-points) and 59 s (bands at 58 k-points) on 16 vCPUs (AMD EPYC).", "Together these used 3.0 vCPU-hours."]}}